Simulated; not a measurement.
{"formula": "LaTeCl", "space_group": "P4/nmm", "property": "large polarons", "method": {"name": "r²SCAN+rVV10, by Fröhlich's model and Feynman's solution of it, from the band masses, the Born charges and the vibrations at Γ, with the response to a field in r²SCAN", "program": "dft", "known_error": "In our tests on six simple semiconductors and halides, the electrons' coupling lay within 20% of the value that follows from measurements in five (listed by Devreese, arXiv:cond-mat/0004497) and was half of it in CuCl (whose measured phonon we took from memory), and holes, edges of d or f bands and compounds of Pb, Bi or Po weren't tested."}, "notes": ["Spin–orbit coupling is left out. Where the edge is made of the p, d or f levels of Te, it can change a mass severalfold, and the other values change with the mass.", "Masses are in electron masses, at the polar phonons' energy from each band edge, and α is the Fröhlich coupling. The model leaves out short-range forces, which can trap a carrier whatever its α.", "The remaining notes are on the crystal's structure and ground state.", "With spin–orbit coupling a gap in r²SCAN+rVV10 is usually too narrow, so it needn't be nearer the real one than the gap without."], "caution": "Some of these results are doubtful; see the notes after them.", "values": {"electron_frohlich_coupling": 1.18, "electron_polaron_binding_meV": 28, "electron_polaron_mass_m_e": 0.53, "hole_frohlich_coupling": 1.7, "hole_polaron_binding_meV": 40, "hole_polaron_mass_m_e": 1.2, "mean_longitudinal_polar_phonon_meV": 23}, "structure": {"origin_choice": 2, "cell": {"a": 4.535, "c": 8.274}, "sites": [["La", "2c", 0.25, 0.25, 0.241], ["Te", "2c", 0.25, 0.25, 0.6389], ["Cl", "2a", 0.75, 0.25, 0]], "relaxed_in": "r²SCAN+rVV10", "starting_structure": "a calculated one from the Materials Project"}, "ground_state": {"method": "r²SCAN+rVV10", "program": "dft", "energy_above_hull_meV_per_atom": 0, "magnetic_order": "none"}, "notes_on_the_results": {"notes": ["ε∞ is 7.50 and ε₀ is 16.5, and 1/ε∞ − 1/ε₀, as a mean over directions, is 0.0729. The longitudinal polar modes that screen most lie between 17 and 30 meV.", "Electrons, at Γ: the conductivity mass is 0.43, and α uses ⟨√m⟩² = 0.45. Summed over the polar modes, α is 1.18, and with a mean phonon of 24 meV the length √(ħ/2mω) is 19.0 Å. The polaron is bound by 28.3 meV, and its mass is 0.53.", "Holes, at Γ: the conductivity mass is 0.79, and α uses ⟨√m⟩² = 0.93. Summed over the polar modes, α is 1.70, and with a mean phonon of 23 meV the length √(ħ/2mω) is 13.3 Å. The polaron is bound by 40.4 meV, and its mass is 1.2. With the band's anisotropy, the coupling is taken to add to the polaron's mass as α = 2.20 would in a round band. By direction and band, the masses run from about 0.32 to 1.9 or more, so one mass stands for them only roughly.", "With so narrow a calculated gap, ε∞ and a light band's mass can be far off, and the polarons' values with them.", "The remaining notes are on the crystal's structure and ground state.", "At its size, the gap in r²SCAN+rVV10 is typically 20 to 40% too narrow, by our tests, and can be under half the real one."]}, "run_times": {"this_property": ["r²SCAN+rVV10 finite-difference Γ-point phonons with their ground state (6 atoms, 128 k-points): 36 s on 16 vCPUs (AMD EPYC).", "r²SCAN DFPT permittivity and Born charges with their ground state (6 atoms, 128 k-points, 128-point k-mesh for the field's response in a reduced basis): 1.8 min on 4 vCPUs (AMD EPYC).", "r²SCAN+rVV10 single point with band energies (6 atoms, 128 k-points, bands at 49 k-points): 7 s on 4 vCPUs (AMD EPYC).", "Together these used 17 vCPU-minutes."]}}